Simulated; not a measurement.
{"formula": "Sr2PtAg", "space_group": "Amm2", "property": "electric field gradients and quadrupole couplings", "method": {"name": "r²SCAN", "program": "dft", "known_error": "These runs use's own PAW data, which differ from the ground state's."}, "notes": ["The gradients are for atoms at rest. Vzz is the tensor's principal value of largest size. A coupling is the size of eQVzz/h, for the isotope's tabulated quadrupole moment Q (Stone, IAEA, INDC(NDS)-0833, 2021). A site's number counts its element's sites in the structure's order.", "Spin–orbit coupling is left out, which can move the gradients at and beside Pt. In our tests it moved some heavy elements' by next to nothing, and Bi's in Bi₂Se₃ by over half.", "We haven't compared a gradient at Pt with measurement, so the known error doesn't cover it."], "caution": "Some of these results are doubtful; see the notes after them.", "values": {"sites": {"Sr1": {"Vzz_1e21_V_per_m2": 1.85, "asymmetry": 0.32, "isotope": "87Sr", "quadrupole_coupling_size_MHz": 13.6, "highest_NQR_line_MHz": 2.26}, "Sr2": {"Vzz_1e21_V_per_m2": 2.59, "asymmetry": 0.72, "isotope": "87Sr", "quadrupole_coupling_size_MHz": 19.1, "highest_NQR_line_MHz": 3.05}, "Pt": {"Vzz_1e21_V_per_m2": 11.3, "asymmetry": 0.59, "Vzz_axis": "along b"}, "Ag": {"Vzz_1e21_V_per_m2": 7.54, "asymmetry": 0.78}}}, "structure": {"cell": {"a": 4.619, "b": 4.314, "c": 11.446}, "sites": [["Sr", "2a", 0, 0, 0], ["Sr", "2b", 0.5, 0, 0.2789], ["Pt", "2a", 0, 0, 0.7137], ["Ag", "2b", 0.5, 0, 0.5714]], "relaxed_in": "r²SCAN", "starting_structure": "a calculated one from the Alexandria database"}, "ground_state": {"method": "r²SCAN", "program": "dft", "energy_above_hull_meV_per_atom": 18, "magnetic_order": "none"}, "notes_on_the_results": {"notes": ["By Löwdin's projections in the DFT code, Pt's d orbitals hold 9.27 electrons, and dxy + dx²−y² − (dxz + dyz)/2 − dz² is −0.02, with z along the axis of Vzz. These counts move charge from anions to cations, so they compare only between sites with like neighbours, and to about 0.03 electron. A positive imbalance makes Vzz more positive, but uneven p orbitals, which aren't counted, often outweigh it.", "The gradient at Pt is what is left of large parts that cancel.", "At Sr1, Sr2 and Ag, a coarser mesh of k-points may change the gradient by up to a quarter, or by 0.04 × 10²¹ V/m² where it is small.", "The remaining notes are on the crystal's structure and ground state.", "The crystal lies 18 meV per atom above another structure of this formula, one from OQMD in space group P2_1/m."]}, "run_times": {"this_property": ["r²SCAN single point with electric field gradients (4 atoms, 8,712 k-points): 6.4 min on 4 vCPUs (Intel Xeon).", "r²SCAN single point with electric field gradients on a coarser k-mesh as a check (4 atoms, 3,600 k-points): 2.6 min on 4 vCPUs (Intel Xeon).", "r²SCAN single point (4 atoms, 1,920 k-points): 60 s on 4 vCPUs (AMD EPYC).", "Together these used 40 vCPU-minutes."]}}